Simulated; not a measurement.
{"formula": "AgMgCr4Se8", "space_group": "F-43m", "property": "electric field gradients and quadrupole couplings", "method": {"name": "r²SCAN", "program": "dft", "known_error": "In our tests on 74 crystals, none a known magnet or with a U, 83 quadrupole couplings lay typically 10% from the measured ones, but small ones can be far off, and in four salts with nearly degenerate d orbitals Fe's Mössbauer splittings were mostly 1.6 to 3 times too large."}, "notes": ["The gradients are for atoms at rest. Vzz is the tensor's principal value of largest size. A coupling is the size of eQVzz/h, for the isotope's tabulated quadrupole moment Q (Stone, IAEA, INDC(NDS)-0833, 2021). A site's number counts its element's sites in the structure's order.", "The gradients are those of the magnetic state, whose order, uneven filling of the orbitals or slight distortion can give a site a gradient or an asymmetry that the structure's symmetry forbids. Where it makes a site's atoms differ, the largest is given. An NQR line leaves out the hyperfine field of that order, which would split it.", "The remaining notes are on the crystal's structure and ground state.", "Without a U, r²SCAN can turn an insulating sulfide or selenide with moments into a metal, as r²SCAN did GaV₄S₈ in our tests, though most such metals had no gap in HSE06 either.", "r²SCAN can give a metal moments that are too large, or that the real one lacks, and can choose the wrong order."], "caution": "Some of these results are doubtful; see the notes after them.", "values": {"sites": {"Ag": {"Vzz_1e21_V_per_m2": 0.0}, "Mg": {"Vzz_1e21_V_per_m2": 0.0}, "Cr": {"Vzz_1e21_V_per_m2": -0.82, "asymmetry": 0.0, "Vzz_axis": "along ⟨111⟩", "isotope": "53Cr", "quadrupole_coupling_size_MHz": 2.99, "highest_NQR_line_MHz": 1.5}, "Se1": {"Vzz_1e21_V_per_m2": -1.06, "asymmetry": 0.0}, "Se2": {"Vzz_1e21_V_per_m2": 3.42, "asymmetry": 0.0}}}, "structure": {"cell": {"a": 10.701}, "sites": [["Ag", "4a", 0, 0, 0], ["Mg", "4c", 0.25, 0.25, 0.25], ["Cr", "16e", 0.6256, 0.6256, 0.6256], ["Se", "16e", 0.3874, 0.3874, 0.3874], ["Se", "16e", 0.8615, 0.8615, 0.8615]], "relaxed_in": "r²SCAN", "starting_structure": "a guess, made by putting other elements into another crystal's structure, and relaxing or resizing it with learned potentials"}, "ground_state": {"method": "r²SCAN", "program": "dft", "energy_above_hull_meV_per_atom": 7, "magnetic_order": "ferromagnetic"}, "notes_on_the_results": {"notes": ["Among the atoms of Cr, Vzz lies along 4 different directions.", "By Löwdin's projections, Cr's d orbitals hold 4.71 electrons, and dxy + dx²−y² − (dxz + dyz)/2 − dz² is −0.02, with z along the axis of Vzz. These counts move charge from anions to cations, so they compare only between sites with like neighbours, and to about 0.03 electron. A positive imbalance makes Vzz more positive, but uneven p orbitals, which aren't counted, often outweigh it.", "At Se1 and Se2, a coarser mesh of k-points may change the gradient by up to a quarter, or by 0.04 × 10²¹ V/m² where it is small.", "The remaining notes are on the crystal's structure and ground state.", "The ground state's Fermi level lies about 0.3 eV below a gap of about 0.9 eV, with 1 hole between them for every 14 atoms."]}, "run_times": {"this_property": ["r²SCAN single point with electric field gradients, 2 runs (14 atoms, spin-polarised): 30 s (7×7×7 k-mesh) and 45 s (9×9×9 k-mesh) on 16 vCPUs (AMD EPYC).", "r²SCAN single point (14 atoms, 8×8×8 k-mesh, spin-polarised): 57 s on 16 vCPUs (AMD EPYC).", "Together these used 35 vCPU-minutes."]}}